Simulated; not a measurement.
{"formula": "Ba5PuN4F2", "space_group": "Amm2", "property": "refractive index and optical absorption", "method": {"name": "r²SCAN by independent particles, moved to HSE06's gap, without excitons, local fields, phonons or spin–orbit coupling", "program": "dft", "known_error": "In our test on PbTe, whose gap spin–orbit coupling nearly closes, this method falsely made it a solar cell of 28% efficiency."}, "notes": ["In a magnet one shift for all transitions is crude, and those within an ion's own shell, which colour many such crystals, are missing. With Pu, spin–orbit coupling could lower the edge by anything from almost nothing to about 1.2 eV, and no value from this spectrum is corrected for that. If p, d or f levels of Pu form a band edge, spin–orbit coupling mixes them, which can brighten a weak or forbidden transition, though not one that parity forbids, and can shrink the spread between polarisations. r²SCAN misplaces the f levels of Pu, so the transitions from or to them are unreliable.", "Spin–orbit coupling, which is left out, splits a partly filled f shell, and may change the gap and this spectrum markedly.", "The onsets share the error of HSE06's gap. We have no test on such magnets, and in our tests on four magnetic dioxides of actinides HSE06 missed the measured gap by 0.3 eV on average.", "The remaining notes are on the crystal's structure and ground state.", "A partly filled 5f shell has several states in r²SCAN, and a calculation can end in one that is up to 0.1 eV per atom above the lowest, with another gap and another ranking of the magnetic orders.", "r²SCAN puts the filled 5f levels of plutonium too high and the empty ones too low, so the real gap may be much wider than r²SCAN's, as it was by 1.5 to 2 eV in our tests of three dioxides.", "The ground state's two gaps alone don't show whether spin–orbit coupling has inverted the bands.", "With spin–orbit coupling a gap in r²SCAN is usually too narrow, unless the bands are inverted, so it needn't be nearer the real one than the gap without.", "r²SCAN can choose the wrong magnetic order, or give one to a crystal that really has none."], "caution": "Some of these results are doubtful; see the notes after them.", "values": {"refractive_index_at_long_wavelengths": 2.36, "electronic_permittivity": 5.57, "refractive_index_at_589_nm": 2.65, "refractive_index_at_589_nm_by_polarisation": {"along a": 2.74, "along b": 2.58, "along c": 2.63}, "birefringence_at_long_wavelengths": 0.055, "birefringence_at_589_nm": 0.16, "abbe_number": null, "onset_of_direct_absorption_at_1_per_μm_eV": 2.15, "onset_above_band_gap_eV": 0.4, "onset_of_direct_absorption_at_10_per_μm_eV": 2.8, "direct_absorption_at_589_nm_per_μm": 0.75, "efficiency_of_an_ideal_solar_cell_0.5_μm_thick_by_direct_absorption_percent": 17.2}, "structure": {"cell": {"a": 7.811, "b": 10.921, "c": 6.46}, "sites": [["Ba", "2a", 0, 0, 0], ["Ba", "8f", 0.2762, 0.1794, 0.489], ["Pu", "2b", 0.5, 0, 0.0099], ["N", "4c", 0.2737, 0, 0.2137], ["N", "4e", 0.5, 0.1641, 0.8117], ["F", "4d", 0, 0.2071, 0.7668]], "relaxed_in": "r²SCAN", "starting_structure": "a calculated one from the Alexandria database"}, "ground_state": {"method": "r²SCAN", "program": "dft", "energy_above_hull_meV_per_atom": 17, "magnetic_order": "ferromagnetic", "kind_of_order_is_decided_in_this_method": false}, "notes_on_the_results": {"notes": ["Spin–orbit coupling takes much of r²SCAN's gap, so this spectrum, which lacks it, may be far from the real one.", "Every transition is moved up by 0.75 eV, which makes the least direct gap 1.85 eV, as in HSE06. The band gap in HSE06 is 1.75 eV, and without a phonon or the flip of a spin nothing is absorbed between the two.", "The transition across r²SCAN's least direct gap, at Γ, is weak: its Kane energy 2|p|²/m is 0.14 eV, as a mean over polarisations (0.39 along a, 0.00 along b and 0.02 along c). That is summed over the 2 transitions within about 0.03 eV of the lowest. The first transition at that point whose mean Kane energy is 1 eV or more lies 1.62 eV higher.", "Some polarisation reaches 1 per μm at 2.00 eV, and at 2.34 eV all of them do, a spread of 0.34 eV. By axis, it is first reached at 2.00 eV along a, 2.34 eV along b and 2.26 eV along c.", "Up to 9 eV, the mean ε₂, smoothed by 0.1 eV, has a peak of 6.7 at 4.1 eV.", "Light of 589 nm lies above the direct gap, so the index there is the real part of a complex one, which we haven't tested and which can change fast with the wavelength. The mean index rises by 0.1587 from 656 to 486 nm, for an Abbe number of 10.4, which doesn't count, since the crystal absorbs at or near those wavelengths.", "Sunlight (AM1.5G) offers 21.0 mA/cm² above the band gap of 1.75 eV, of which a film 500 nm thick on a mirror, with no reflection at its front, absorbs 13.0 by direct transitions. With only the radiative loss of a perfect absorber with that gap, a film's efficiency would be 17.2%.", "The remaining notes are on the crystal's structure and ground state.", "The ground state's moments on plutonium are the spins alone, without the orbital moments that spin–orbit coupling brings. The real moments on plutonium, and their order, may be quite different, or they may vanish.", "The magnetic order is undecided, since the lowest states are too close to rank with confidence.", "The gap depends on the order: in r²SCAN and on the same k-points, another state, with opposed spins and no net moment, has a gap that is 0.08 eV wider."]}, "run_times": {"this_property": ["HSE06 single point with band energies, 2 runs (12 atoms, 36 k-points, bands at 3 k-points, spin-polarised): 1.9 to 4.2 min each on 16 vCPUs.", "PBEsol+U single point, 2 runs (12 atoms, 16 k-points, spin-polarised): 22 to 30 s each on 4 vCPUs (Intel Xeon).", "PBEsol+U search for the lowest filling of the orbitals (12 atoms, 16 k-points, spin-polarised, light settings): 2.8 min on 4 vCPUs (Intel Xeon).", "r²SCAN single point with independent-particle optics (12 atoms, 144 k-points, 89 empty bands, k·p interpolation between the k-points, spin-polarised): 45 min on 4 vCPUs (Intel Xeon).", "r²SCAN single point with independent-particle optics (12 atoms, 144 k-points, 1 k-point for the optics, 55 empty bands, spin-polarised): 41 s on 16 vCPUs (AMD EPYC).", "Together these used 5.1 vCPU-hours."]}}